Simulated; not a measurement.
{"formula": "MgGa5O8", "space_group": "F-43m", "property": "surface energy and work function", "of": {"face": "(3 1 0)", "termination": "half a plane of Ga2O4, with 2 O at 0.55 Å beneath it as cut"}, "method": {"name": "r²SCAN on a slab", "program": "dft", "known_error": "In our r²SCAN tests, work functions were 0.2 eV too low on average and up to 0.7 (37 faces of 16 crystals), and five elements' mean surface energies within 21% of measurement; compounds' are untested."}, "notes": ["The surface stress is rough: in our test on one face of a metal, it went from 0.8 to 1.9 N/m with the mesh and the thickness.", "The cut leaves half of one plane on each side, and a face that ends in a whole plane can have very different values.", "The cut breaks 17.9 Ga–O (1.98 to 2.03 Å) and 1.8 Mg–O (1.99 Å) bonds per nm², for the two new faces together.", "The slab is bare and stoichiometric. A learned potential (PET-OMat) chose its cut and starting positions, from which r²SCAN relaxed it, with its middle held. A reconstruction may have been missed, and no other thickness was tried."], "caution": "Some of these results are doubtful; see the notes after them.", "values": {"surface_energy_J_per_m2": 0.75, "work_function_eV": null, "tensile_surface_stress_averaged_over_directions_N_per_m": 2.6, "outer_atoms_move_out_from_slab_middle_A": {"O": {"least": -0.21, "greatest": -0.07}, "Ga": -0.35}}, "structure": {"cell": {"a": 8.416}, "sites": [["Mg", "4a", 0, 0, 0], ["Ga", "4c", 0.25, 0.25, 0.25], ["Ga", "16e", 0.6265, 0.6265, 0.6265], ["O", "16e", 0.386, 0.386, 0.386], ["O", "16e", 0.8632, 0.8632, 0.8632]], "relaxed_in": "r²SCAN", "starting_structure": "a calculated one from the Alexandria database", "slab": {"atoms": 112, "thickness_A": 10.6, "surface_cell": {"a": 8.42, "b": 13.31, "gamma": 90.0}}}, "ground_state": {"method": "r²SCAN", "program": "dft", "energy_above_hull_meV_per_atom": 117, "magnetic_order": "none"}, "notes_on_the_results": {"notes": ["The crystal has next to no gap, but the slab has one of 0.93 eV, and its Fermi level is taken at the middle of that. So its levels are unreliable, and aren't given as values.", "By its gap, even the slab's middle seems to have lost the crystal's carriers. So the surface energy and stress may depend on the slab's thickness, and needn't be a thick crystal's.", "Relaxing forms new Mg–O bonds of 2.16 Å in place of severed ones.", "It moves O atoms by up to 1.2 Å, so the values are of a face that has rearranged, and may no longer end as it was cut.", "Another cut of this face gives 0.77 J/m², as the mean of its two sides.", "The remaining notes are on the crystal's structure and ground state.", "The ground state's Fermi level lies about 2.5 eV above a gap of about 2.8 eV, with 1 electron between them for every 14 atoms, and about 0.7 eV below a gap of about 0.4 eV, with 1 hole between them for every 14 atoms."]}, "run_times": {"this_property": ["The learned potential PET-OMat, first guess at the structure, which DFT may not use (14 atoms): 9 s on 4 vCPUs (Intel Xeon).", "The learned potential PET-OMat, screening and relaxations of candidate slabs, 4 runs (at most 112 atoms): from 2.3 min (1 face) to 8.0 min (8 faces) on 16 vCPUs, summing to 16 min.", "r²SCAN relaxation in a fixed cell, 5 runs (cell with vacuum): from 31 s (42 atoms, 49 k-points, 6 steps) to 8.5 min (112 atoms, 15 k-points, 10 steps) on 16 vCPUs, summing to 13 min.", "r²SCAN single point, 7 runs: from 13 s (42 atoms, 100 k-points, cell with vacuum) to 4.8 min (112 atoms, 35 k-points, cell with vacuum) on 16 vCPUs, summing to 12 min.", "r²SCAN single point, 2 runs (14 atoms): 2.2 min (1,400 k-points) and 4.4 min (1,540 k-points) on 4 vCPUs (Intel Xeon).", "r²SCAN single point with band energies, 2 runs (cell with vacuum): 2.4 min (112 atoms, 35 k-points, bands at 14 k-points) and 2.6 min (56 atoms, 70 k-points, bands at 22 k-points) on 16 vCPUs.", "Together these used 13 vCPU-hours.", "These runs were for 5 cuts of its faces together."]}}